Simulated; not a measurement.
{"formula": "PbZr(BO3)2", "space_group": "R-3c", "property": "orbital make-up of the electronic states", "method": {"name": "r²SCAN, with Löwdin's projections of the states", "program": "our DFT code", "known_error": "In our tests on 61 crystals, our DFT code and VASP agreed within 0.05 eV on a centre and 1 point on a share nine times in ten, but another choice of orbitals often changes a share by 10 to 60% of itself, and typically moves a centre by 0.1 eV, or by 0.3 for an early metal's d and 0.7 for a metal's p."}, "notes": ["Our DFT code projects the states on free atoms' orbitals, made orthogonal by Löwdin's method, and our own script averages over energy, so counts and shares are approximate.", "A shell's centre is the mean energy of the middle 80% of its filled states, over all its element's atoms, and its marks are the means around their 10% and 90% points. Its count includes its share of the bonds, so a formally empty shell has one too.", "What a shell has below the lowest energy that is counted, as in the 2s bands of N, O and F, is left out, so its count can be short.", "Energies are from the valence-band top, and states are counted down to −12 eV, or −17 for Pb 6s. A shell may have gaps between its marks, so its centre is a mean and needn't be a level. Weight in a distant band can pull a mark far out, and the centre too.", "The shares of the highest filled and the lowest empty state are means over any states that are degenerate with them. Those within 0.3 eV can differ, since a flatter band nearby can outweigh that state.", "The rest of the states lies in shells that aren't named, such as most elements' outer s, or in no orbital, as between the atoms. Most metals' empty p shells aren't projected on, so their neighbours' counts and shares take in part of that weight.", "These states are calculated without spin–orbit coupling, which would split Pb 6p.", "The remaining notes are on the crystal's structure and ground state.", "The gap in r²SCAN is typically 20 to 30% too narrow, by our tests.", "With spin–orbit coupling a gap in r²SCAN is usually too narrow, so it needn't be nearer the real one than the gap without."], "structure": {"cell": {"a": 5.066, "c": 33.637}, "sites": [["Pb", "6a", 0, 0, 0.25], ["Zr", "6b", 0, 0, 0], ["B", "12c", 0, 0, 0.1303], ["O", "36f", 0.0375, 0.4296, 0.2965]], "relaxed_in": "r²SCAN", "starting_structure": "a calculated one from the Open Quantum Materials Database"}, "values": {"filled_shells": {"Pb 6s": {"electrons_per_atom": 1.9, "centre_eV": -5.31, "lower_mark_eV": -7.2, "upper_mark_eV": -0.5}, "Pb 6p": {"electrons_per_atom": 0.8, "centre_eV": -3.24, "lower_mark_eV": -5.5, "upper_mark_eV": -1.4}, "Zr 4d": {"electrons_per_atom": 1.7, "centre_eV": -3.94, "lower_mark_eV": -6.6, "upper_mark_eV": -1.4}, "B 2p": {"electrons_per_atom": 1.0, "centre_eV": -4.69, "lower_mark_eV": -6.0, "upper_mark_eV": -3.0}, "O 2p": {"electrons_per_atom": 4.9, "centre_eV": -3.02, "lower_mark_eV": -6.0, "upper_mark_eV": -0.9}}, "shares_within_0.3_eV_of_the_valence_band_top_percent": {"O 2p": 81, "Pb 6s": 14, "Zr 4d": 1, "the rest": 3}, "shares_within_0.3_eV_of_the_conduction_band_bottom_percent": {"Zr 4d": 57, "Pb 6p": 29, "O 2p": 6, "B 2p": 5, "the rest": 4}, "shares_of_the_highest_filled_state_percent": {"O 2p": 83, "Pb 6s": 13, "the rest": 4}, "shares_of_the_lowest_empty_state_percent": {"Pb 6p": 51, "Zr 4d": 34, "O 2p": 5, "B 2p": 1, "the rest": 9}}, "ground_state": {"method": "r²SCAN", "program": "our DFT code", "energy_above_hull_meV_per_atom": 10, "magnetic_order": "none"}, "run_times": {"this_property": ["Our DFT code, r²SCAN single point with density of states (20 atoms, 6×6×6 k-mesh, 13×13×13 k-mesh for the density of states): 25 s on 16 vCPUs (AMD EPYC)."]}}